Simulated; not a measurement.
{"formula": "GeSi", "crystal": "ordered SiGe", "space_group": "F-43m", "property": "how much a point defect lowers the lattice thermal conductivity", "of": {"defect": "Er on Ge's site", "site": "4a (0, 0, 0)", "charge": -1, "unpaired_electrons": 0, "masses_amu": {"Er": 167.3, "Ge": 72.6}, "1e20_per_cm3_as_percent_of_the_atoms": 0.21}, "method": {"programs": "VASP 6.6.1, with our own scripts for the relaxations and force constants", "steps": ["The defect's spin and starting structure were taken from a separate search of ours in VASP, among several structures. By that search's energies in r²SCAN, set against HSE06's band edges, this is its stable charge for Fermi levels from 0.33 to 1.09 eV above the valence-band top, in a gap of 1.09 eV.", "The aim was to relax it in r²SCAN in supercells of 64 and 216 sites, and in HSE06 and PBEsol in 64, in a uniform background charge, and to take its force constants from moving the nearby atoms by ±0.02 Å, for its scattering of phonons. The runs have a cutoff of 420 eV and one k-point, away from Γ, but for r²SCAN's relaxation in the small supercell, which has 4 symmetric ones."], "sites_in_the_supercells": {"small": 64, "large": 216}}, "no_result": "Its force constants in r²SCAN, in the small supercell, leave one distortion unstable, but relaxing along that gained under 1 meV. So either its well is too flat for these force constants to resolve, or the single k-point has softened it, and no harmonic scattering rates can be given.", "structure": {"host": {"cell_in_Å": {"r²SCAN": {"a": 5.553}, "HSE06": {"a": 5.546}, "PBEsol": {"a": 5.56}}, "sites_in_r²SCAN": [["Ge", "4a", 0.0, 0.0, 0.0], ["Si", "4c", 0.25, 0.25, 0.25]], "starting_structure": "a calculated one from the Materials Project"}}, "notes": ["VASP prints its BRMIX warning once in a charged cell's first, rough run, since that starts from neutral atoms' density. That one is harmless."], "run_times": ["r²SCAN relaxation in VASP, 2 runs (64 atoms): 382 to 516 s each on 32 vCPUs (AMD EPYC, Intel Xeon).", "r²SCAN relaxation in VASP, 2 runs (64 atoms): 52 to 70 s each on 16 vCPUs (AMD EPYC).", "r²SCAN force constants in VASP, 2 runs (64 atoms): 1,078 to 1,483 s each on 16 vCPUs (AMD EPYC).", "the change in the force constants, and the supercell's stability, 2 runs: 1 s each on 4 vCPUs (AMD EPYC)."]}